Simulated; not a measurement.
{"formula": "NiCl2", "space_group": "R-3m", "property": "the electronic and static permittivities, Born charges and optical vibrations at Γ", "method": {"name": "the dielectric response, starting from the crystal as relaxed in r²SCAN+D3", "program": "our DFT code", "run_in": "PBEsol+U", "as_run": ["Perturbation theory here doesn't take r²SCAN+D3 with spin, so the crystal was relaxed again in PBEsol+U, with a U of 6.2 eV on Ni. Its cell is then 9.4% larger, and its gap on the k-mesh is 2.91 eV."], "in_general": "Perturbation theory gives the electronic permittivity and Born charges, without dispersion corrections. Where it can't take the ground state's functional, the crystal is relaxed in another. Harmonic vibrations give the ions' part. Against measurements, r²SCAN's electronic permittivity was typically 5% off (HSE06's 2%), at worst 31% high or 66% low, and the top frequency 3%. Across 120 crystals, r²SCAN's static permittivity was typically 4% off below 20, and 21% above. Our DFT code gives the electrons' response and force constants. A repeat uses VASP. Our own scripts take slopes where VASP gives only forces or Berry phases, impose symmetry and sum rules, find the modes, and apply Gonze and Lee's formulas.", "caveats": ["In our tests on other crystals, without a U, PBEsol's electronic permittivity was typically 10% above measurement, and more at narrow gaps."]}, "notes": ["Our DFT code calculated the response to a field and the vibrations at Γ by perturbation theory in PBEsol+U, for the relaxed crystal, in its magnetic order."], "caution": "Some of these results are doubtful; see the notes after them.", "structure": {"cell": {"a": 3.452, "c": 17.197}, "sites": [["Ni", "3a", 0, 0, 0], ["Cl", "6c", 0, 0, 0.2567]], "relaxed_in": "r²SCAN+D3", "starting_structure": "a measured one from the Crystallography Open Database"}, "values": {"electronic_permittivity": "3.55 (relaxed again to a c axis 9% longer than its ground state's)", "static_permittivity": "5.1 (relaxed again to a c axis 9% longer than its ground state's)", "refractive_index": "1.884 (relaxed again to a c axis 9% longer than its ground state's)", "birefringence": "0.322 (relaxed again to a c axis 9% longer than its ground state's)", "lowest_optical_vibration_at_Γ_in_cm⁻¹": "167 (relaxed again to a c axis 9% longer than its ground state's)", "highest_vibration_at_Γ_without_the_longitudinal_shift_in_cm⁻¹": "286 (relaxed again to a c axis 9% longer than its ground state's)", "highest_vibration_at_Γ_with_the_longitudinal_shift_in_cm⁻¹": 298}, "notes_on_the_results": {"notes": ["Perturbation theory here doesn't take r²SCAN+D3 with spin, so the crystal was relaxed again in PBEsol+U, with a U of 6.2 eV on Ni. Its cell is then 9.4% larger, and its gap on the k-mesh is 2.91 eV. In our tests on other crystals, without a U, PBEsol's electronic permittivity was typically 10% above measurement, and more at narrow gaps.", "Electronic permittivity ε∞, with the ions held: 3.94 in the plane of a and b and 2.77 along c, with a mean of 3.55. Well below the gap and above the vibrations, the mean gives a refractive index of 1.884, and the birefringence is 0.322, with the lower index for a field along c.", "Born charges in e, as means over directions: Ni +1.76 (principal values +0.90, +2.19 and +2.19), Cl −0.88 (principal values −1.10, −1.10 and −0.45).", "Static permittivity, with the ions free and the cell held: 6.18 in the plane of a and b and 3.00 along c, with a mean of 5.12. Of the 1.57 that the ions add to the mean, 1.49 comes from the vibration at 226 cm⁻¹ (kinetic energy 55% Ni and 45% Cl). The polar vibrations' mean frequency, weighted by what each adds and taken over inverse squares, is 228 cm⁻¹.", "Optical vibrations at Γ, without the longitudinal shift, in cm⁻¹: 167 (×2), 226* (×2), 255, 286*. Those marked * are infrared-active. The lowest one's kinetic energy is 100% Cl, and the highest one's 55% Ni and 45% Cl. With the field that a long polar wave brings, the highest frequency in any direction is 298 cm⁻¹.", "In PBEsol+U the crystal relaxed again to a c axis 9% longer than its ground state's. So a difference from a value for the ground state's structure may be partly the structure's."], "on_the_method": {"caveats": ["In PBEsol+U the crystal relaxed again to a c axis 9% longer than its ground state's. So a difference from a value for the ground state's structure may be partly the structure's."]}}, "run_times": {"this_calculation": ["Our DFT code, PBEsol+U single point (6 atoms, 100 k-points, spin-polarised): 9 s on 4 vCPUs (AMD EPYC).", "Our DFT code, PBEsol+U relaxation, 3 runs (6 atoms, spin-polarised): from 8 s (100 k-points, 2 steps) to 25 s (100 k-points, 11 steps) on 4 vCPUs (AMD EPYC), summing to 44 s.", "Our DFT code, PBEsol+U single point with band energies, 3 runs (6 atoms, 289 k-points, spin-polarised): from 7 s (bands at 11 k-points) to 21 s (bands at 57 k-points) on 4 vCPUs (AMD EPYC), summing to 38 s.", "Our DFT code, PBEsol+U DFPT Γ-point phonons, permittivity and Born charges with their ground state (6 atoms, 128 k-points, 128-point k-mesh for the field's response in a reduced basis, spin-polarised): 92 s on 16 vCPUs (AMD EPYC).", "Together these used 31 vCPU-minutes."]}}